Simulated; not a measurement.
{"formula": "AsSeI", "space_group": "P2_1/c", "property": "Seebeck coefficient against doping and temperature", "of": {"carriers": "holes"}, "method": {"name": "Boltzmann equation at a constant relaxation time, on r²SCAN's bands with spin–orbit coupling and without rVV10", "program": "The DFT code and BoltzTraP2 26.3.1", "known_error": "In our only tests with gaps over 1 eV in r²SCAN, on three oxides and TiCoSb, whose gaps reach 2.2 eV, it fell short of all 14 measured coefficients, typically by a third. Our checks add no k-points between the lines that a note describes, so a value can occasionally be off by several times what they show, above all where many bands cross near an edge, as in a supercell."}, "notes": ["Each mass is that of one parabolic band with as many holes and the same conductivity or Seebeck coefficient.", "The values without an axis are for grains of all orientations side by side. In so low a symmetry the axes are the conductivity's principal ones, which are found anew at each doping and temperature.", "While one sign of carrier conducts, the coefficient depends on how the relaxation time changes with energy, and not on its length. The second set of values has scattering in proportion to the density of states, which in doped crystals missed measurements by more, nearly always falling short, and sometimes had the wrong sign.", "The highest power factor is sought among the dopings of 10¹⁷ to 10²¹ per cm³ that give the coefficient the carriers' own sign, and leave the Fermi level within 0.5 eV of the gap.", "Doping only moves the Fermi level in the static crystal's bands, which is crude at 10²¹ per cm³. Phonon drag and polarons are left out, and whether the crystal can be so doped or so heated isn't calculated.", "The remaining notes are on the crystal's structure and ground state.", "The gap in r²SCAN+rVV10 is typically 20 to 30% too narrow, by our tests."], "structure": {"cell": {"a": 8.898, "b": 4.096, "c": 12.991, "beta": 130.44}, "sites": [["As", "4e", 0.2206, 0.1267, 0.3615], ["Se", "4e", 0.0882, 0.5453, 0.1852], ["I", "4e", 0.3588, -0.003, 0.0809]], "relaxed_in": "r²SCAN+rVV10", "starting_structure": "a measured one from the Crystallography Open Database"}, "values": {"net_doping_per_cm3": [1e+18, 1e+19, 1e+20, 1e+21], "seebeck_coefficient_microvolt_per_K": {"300 K": [670, 472, 274, 75], "600 K": [722, 524, 325, 126], "900 K": [755, 558, 360, 164]}, "seebeck_coefficient_with_scattering_by_density_of_states_microvolt_per_K": {"300 K": [664, 466, 270, 85], "600 K": [718, 520, 321, 114], "900 K": [734, 540, 341, 135]}, "seebeck_coefficient_by_axis_microvolt_per_K": {"best conducting": {"300 K": [674, 475, 276, 66], "600 K": [715, 516, 317, 114], "900 K": [743, 546, 347, 149]}, "second": {"300 K": [663, 465, 269, 89], "600 K": [731, 533, 335, 139], "900 K": [767, 572, 374, 179]}, "third": {"300 K": [678, 479, 278, 76], "600 K": [727, 528, 329, 132], "900 K": [764, 568, 370, 175]}}, "conductivity_over_relaxation_time_1e18_per_ohm_m_s": {"300 K": [0.011, 0.11, 1.1, 12], "600 K": [0.011, 0.11, 1.1, 11], "900 K": [0.011, 0.11, 1.1, 10]}, "conductivity_over_relaxation_time_by_axis_1e18_per_ohm_m_s": {"best conducting": {"300 K": [0.018, 0.18, 1.8, 18], "600 K": [0.017, 0.17, 1.7, 16], "900 K": [0.016, 0.16, 1.6, 14]}, "second": {"300 K": [0.012, 0.12, 1.2, 12], "600 K": [0.012, 0.12, 1.2, 12], "900 K": [0.012, 0.12, 1.2, 12]}, "third": {"300 K": [0.004, 0.04, 0.41, 4.2], "600 K": [0.0041, 0.041, 0.41, 4.1], "900 K": [0.004, 0.04, 0.4, 3.9]}}, "undoped_seebeck_coefficient_microvolt_per_K": {"900 K": -307}, "undoped_seebeck_coefficient_with_scattering_by_density_of_states_microvolt_per_K": {"900 K": -585}, "undoped_seebeck_coefficient_by_axis_microvolt_per_K": {"best conducting": {"900 K": -528}, "second": {"900 K": null}, "third": {"900 K": -314}}, "undoped_conductivity_over_relaxation_time_1e18_per_ohm_m_s": {"900 K": 0.00072}, "undoped_conductivity_over_relaxation_time_by_axis_1e18_per_ohm_m_s": {"best conducting": {"900 K": 0.0012}, "second": {"900 K": 0.0007}, "third": {"900 K": 0.00028}}, "undoped_carriers_of_each_sign_per_cm3": {"900 K": 2.3e+16}, "fermi_level_below_the_valence_band_top_eV": {"300 K": [-0.14, -0.08, -0.02, 0.09], "600 K": [-0.33, -0.21, -0.08, 0.08], "900 K": [-0.53, -0.35, -0.17, 0.05]}, "conductivity_mass_in_electron_masses": {"300 K": [2.5, 2.5, 2.5, 2.4], "600 K": [2.5, 2.5, 2.5, 2.6], "900 K": [2.7, 2.7, 2.7, 2.8]}, "seebeck_mass_in_electron_masses": {"300 K": [3.9, 3.9, 3.8, 2.6], "600 K": [2.9, 2.9, 2.9, 2.4], "900 K": [2.6, 2.6, 2.5, 2.3]}, "highest_power_factor_over_relaxation_time_1e10_W_per_m_K2_s": {"300 K": 11, "600 K": 19, "900 K": 27}, "doping_at_that_power_factor_per_cm3": {"300 K": 3e+20, "600 K": 5e+20, "900 K": 9e+20}, "seebeck_coefficient_at_that_power_factor_microvolt_per_K": {"300 K": 168, "600 K": 178, "900 K": 173}, "gap_of_these_bands_eV": 1.55}, "ground_state": {"method": "r²SCAN+rVV10", "program": "dft", "energy_above_hull_meV_per_atom": 0, "magnetic_order": "none"}, "notes_on_the_results": {"notes": ["The bands have a gap of 1.55 eV, against a gap of 1.60 eV without spin–orbit coupling.", "Within 0.3 eV of their top, the valence bands have maxima at Γ (one valley) and at the zone-boundary point k = (0.5, 0, 0) (one valley, 0.26 eV lower). Here k is in the reciprocal axes of the conventional cell. Valleys with a barrier of under 15 meV between them count as one. Where two bands cross, the interpolation can make the crossing look like a valley.", "The sums count the calculated bands' states within 1.2 eV of the band edges, with BoltzTraP2's limit on the Fermi function's argument (fd._FD_XMAX) set to 60. For the second set, our script finds the mean squared velocity at each energy in bins of 0.005 meV, on up to eight randomly shifted k-meshes.", "BoltzTraP2 interpolated the bands from 597 k-points that symmetry leaves distinct, and misses further points near the edges by about 1 meV. The crystal's lattice planes lie up to 9.9 Å apart, so each k-point near a band edge was put on a line of 12 across the zone, at right angles to those planes. As a check, the sums were repeated with lines of half as many, and with a Fourier series that is smoother from one line to the next, each time with other random shifts. That changes the given tables of Seebeck coefficients and conductivities by 4% or less, with a coefficient's size taken as at least 86 μV/K and at most 500. Any that it changes by over 5%, or doesn't give, is null, as is an axis's coefficient wherever its conductivity is. So is any mass or power factor that rests on one, or itself changes by over 10%, or whose best doping isn't settled.", "The undoped values hang on the gap, and the coefficient above all on the assumption that electrons and holes have the same relaxation time. At 900 K they hold only for a perfect crystal, since a real one's defects can outnumber so few carriers. At 300 and 600 K so few carriers cross the gap that they aren't given."]}, "run_times": {"this_property": ["r²SCAN single point, 2 runs (12 atoms): 14 s (30 k-points) and 23 s (108 k-points) on 4 vCPUs (AMD EPYC).", "r²SCAN single point with band energies (12 atoms, 30 k-points, bands at 85 k-points): 13 s on 16 vCPUs (AMD EPYC).", "r²SCAN single point with band energies (12 atoms, 30 k-points, bands at 22 k-points): 17 s on 4 vCPUs (AMD EPYC).", "r²SCAN+SOC single point with band energies, 3 runs (12 atoms, 30 k-points): from 37 s (bands at 35 k-points) to 2.0 min (bands at 131 k-points) on 16 vCPUs (Intel Xeon), summing to 4.6 min.", "r²SCAN+SOC single point with band energies, 2 runs (12 atoms, 30 k-points, bands at 177 k-points): 2.9 to 4.7 min each on 16 vCPUs (Intel Xeon).", "BoltzTraP2, band interpolation and Boltzmann transport, 3 runs (12 atoms, 15 bands): from 16 s (597 irreducible k-points) to 20 s (423 irreducible k-points) on 4 vCPUs (AMD EPYC), summing to 55 s.", "BoltzTraP2, band interpolation and search for valleys (12 atoms, 15 bands, 249 irreducible k-points): 2 s on 4 vCPUs (Intel Xeon).", "Together these used 3.4 vCPU-hours."]}}